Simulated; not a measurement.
{"formula": "Sr2In2O5", "space_group": "C2/m", "property": "point defect", "of": {"defect": "Mn on In's site"}, "method": {"name": "HSE06 supercell at one k-point, with the atoms held where r²SCAN left them after a search in PBEsol, and corrected for its size", "program": "VASP 6.6.1, with our DFT code for the band gap and the permittivities, and pydefect 0.10.1 for the correction", "known_error": "Twelve levels of V to Ni in five semiconductors, none an oxide or halide, lay 0.2 eV too near the valence band on average and up to 0.75."}, "notes": ["Charges from +4 to 0 were calculated, in a supercell of 72 atoms whose images lie 10.6 Å apart. There, at one mean-value k-point, away from Γ, VASP relaxed 30 defect structures with PBEsol, and then, with r²SCAN, the best at each charge that the defect held. A relaxation stops, often at its first step in the second functional, once it is predicted to gain under 4 meV more in the first or 8 meV in the second, and that gain is counted. One that runs out of steps may have up to 50 meV left. The size correction (after Kumagai and Oba) uses a static permittivity of 10.8 to 18.6 by axis.", "VASP then ran HSE06 on four of the defect's structures and on the perfect cell, with the atoms held. Those are the states that were stable in r²SCAN or might become so, with any other spin that lay lowest in PBEsol but that neither of the two could hold, and the hybrid hasn't tested any other charge. The valence-band top is the perfect cell's highest level, moved by r²SCAN's step from its k-point to the true top, and the gap of 3.0 eV is HSE06's by our DFT code.", "Only the nearest neighbours are listed, so longer bonds may be left out.", "The remaining notes are on the crystal's structure and ground state.", "The gap of an oxide of Zn, Cd, In or tetravalent Sn in r²SCAN is often half the real one."], "caution": "Some of these results are doubtful; see the notes after them.", "values": {"host_band_gap_eV": 3.03, "stable_charges": [2, 1, 0], "further_charges_may_be_stable": true, "transition_levels": [{"charges": "+2/+1", "above_valence_band_eV": 0.3, "below_conduction_band_eV": 2.73}, {"charges": "+1/0", "above_valence_band_eV": 1.17, "below_conduction_band_eV": 1.86}]}, "structure": {"cell": {"a": 11.621, "b": 4.124, "c": 6.694, "beta": 123.84}, "sites": [["Sr", "4i", 0.3756, 0, 0.7252], ["In", "4i", 0.1117, 0, 0.8079], ["O", "2a", 0, 0, 0], ["O", "4i", 0.122, 0, 0.4998], ["O", "4i", 0.3497, 0, 0.0836]], "relaxed_in": "r²SCAN", "starting_structure": "a calculated one from the Alexandria database"}, "ground_state": {"method": "r²SCAN", "program": "our DFT code", "energy_above_hull_meV_per_atom": 87, "magnetic_order": "none"}, "notes_on_the_results": {"notes": ["As the Fermi level rises through the gap, the defect's charge goes from +2 to +1, then 0. (+2/+1) lies 0.30 eV above the valence-band top and 2.73 eV below the conduction-band bottom. (+1/0) lies 1.17 eV above the valence-band top and 1.86 eV below the conduction-band bottom. No negative state was found to be stable in the gap.", "Counting from the valence-band top, the study from r²SCAN's energies, in the same gap, has (+2/+1) at 0.70 eV; (+1/0) at 1.80 eV.", "At a charge of +2, with two unpaired electrons and 86% of the atoms' spin on one Mn, it has 5 O at 1.73 to 1.94 Å, where In had 6 O at 2.13 to 2.32 Å (of which 1 O is now 2.96 Å away), and lies 0.4 Å off the site. At a charge of +1, with three unpaired electrons and 94% of the atoms' spin on one Mn, it has 6 O at 1.91 to 2.10 Å, where In had 6 O at 2.13 to 2.32 Å. At a charge of 0, with four unpaired electrons and 97% of the atoms' spin on one Mn, it has 6 O at 1.94 to 2.50 Å, where In had 6 O at 2.13 to 2.32 Å.", "In HSE06 some of the charge is in a band at a charge of +4, so that state is left out.", "Where Mn has a partly filled d or f shell, its levels are less sure, since its structures and spins come from semilocal functionals, and a hybrid too can misplace such a shell. No run was made at a negative charge, since the search stops where PBEsol shows no level of the defect's own for more electrons, so such a state isn't ruled out.", "HSE06 often makes so wide a gap too narrow, by a few tenths of an eV or, in the widest, by over 2 eV, so levels may lie further from one edge or both than is given, and one just inside the true gap may be missed.", "The remaining notes are on the crystal's structure and ground state.", "Another structure of this formula, a measured one (COD 2002271) in space group Ima2, lies 41 meV per atom below the crystal."]}, "run_times": {"this_property": ["Our DFT code, r²SCAN single point (9 atoms, 72 k-points): 4 s on 4 vCPUs (AMD EPYC).", "Our DFT code, HSE06 single point with band energies (9 atoms, 72 k-points, bands at 3 k-points): 80 s on 16 vCPUs (Intel Xeon).", "Our DFT code, r²SCAN single point with band energies (9 atoms, 135 k-points, bands at 4 k-points): 4 s on 4 vCPUs (AMD EPYC).", "Our DFT code, r²SCAN DFPT Γ-point phonons, permittivity and Born charges with their ground state (9 atoms, 120 k-points, further k-points of its own for the field's response): 32 s on 16 vCPUs (AMD EPYC).", "pydefect, finite-size charge corrections, 30 runs: 2 to 3 s each on 4 vCPUs (AMD EPYC), summing to 61 s.", "Its runs, timed or not, include those on the perfect crystal, and the semilocal search for the defect's structures."]}}